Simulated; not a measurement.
{"what": "the Si 2p XPS line at a defect", "defect": "interstitial H", "place": "6.8 Å into the Si from interface 1, the (001) interface of Si₀.₅Ge₀.₅ under Si", "stack": "Si₀.₅Ge₀.₅ on Si(001)", "series": ["XPS lines: interstitial H in a stack of Si₀.₅Ge₀.₅ on Si(001), by its depth at interface 1, the (001) interface of Si₀.₅Ge₀.₅ under Si"], "model": "The clean cell has 240 atoms and is 12.2 × 12.2 Å in the plane. It repeats 17 Å of Si₀.₅Ge₀.₅ and 16 Å of Si, with no vacuum. The cell is a coherent (001) superlattice of 17 Å of Si₀.₅Ge₀.₅ and 16 Å of Si, with Si's r²SCAN lattice constant in the plane (a = 5.444 Å). The Si₀.₅Ge₀.₅ is compressed by 1.9%. The alloy is quasi-random, with nearly its mean composition in each plane, and its band edges are those of a small cell that was chosen to match larger random ones'. It was built from the ideal lattices, and r²SCAN relaxed its atoms and, with the alloy ordered, its period.", "method": "XPS binding energies by ΔSCF in VASP 6.6.1, with plane waves to 420 eV and PAW potentials, in the screened hybrid HSE06, the meta-GGA r²SCAN and the GGA PBEsol, each self-consistent. A binding energy is the total energy with one core electron taken from one atom, less the ground state's, with the atoms held. The valence electrons relax about the hole. The hole is spherical and has no spin, and the other core electrons are frozen, so there are no multiplets, spin–orbit splittings, satellites or widths. The structures were relaxed beforehand in our DFT code's HSE06. The runs have the one k-point (¼, ¼, ¼). The electron leaves the cell, and the hole's periodic images are removed by this study's own solution of Komsa and Pasquarello's model, with the layers' calculated optical permittivities. That leaves a lone hole at its nearest interface, with the thick layer on each side going on for ever, and with any layer of under 8.5 Å between them as it is. No layer has free carriers. The defect has the lowest form that a search found near its site, from starts that were built by rule or proposed by learned potentials. It's named as it was built, and its bonds show what it became. Only a few of the added and near atoms have a hole. Most near ones were picked for a bond to an added atom or for the largest change of their potential in our DFT code, so they aren't typical. Each charge has the spin that a search for lower electronic states found in our DFT code, and keeps it with the hole. Of the charges that stayed at the defect, those given are up to three that HSE06 has lowest as the Fermi level crosses the gap of Si₀.₅Ge₀.₅, with the one at its top, and the neutral one of a bare O vacancy. None under −4 was tried, and those over +4 only for some impurities and added protons. The defect's own images are removed by that model too, with static permittivities, and its cell is lined up with the clean stack at the far atoms. The PAW files are Ge_d_GW, H and Si_GW. VASP's warning from BRMIX comes once, as a charged cell's run starts from neutral atoms' densities, and is harmless there. Where mixing didn't settle, a run went on by direct minimisation, and any error from FEXCP is that first try's.", "known_errors": "Against measurements, this study's HSE06 values (r²SCAN's at metals) were off on average by 0.32 eV (28.4%) in 55 shifts of atoms at interfaces or defects (with the right sign in 50 of the 51 of 0.3 eV or more), 0.33 eV (12.1%) in 16 shifts between layers (with the right sign in 16 of the 16 of 0.3 eV or more) and 0.42 eV (42% of a typical shift of 1 eV) in 38 lines counted from another element's or from a metal's Fermi level. Our marks are 25% with nine right signs in ten for each of the first two groups, and 0.5 eV for the third. By those, the first misses. Without GeO₂'s values, whose miss led us to change Ge's PAW file, the first group was 0.29 eV (26.6%) off, and the first misses. 49 more measured values have no calculated one. A measured peak's assignment to a bonding is itself often inferred, and some were measured on another shell, as Ga's and Ge's 3d. Of the shifts in the first two groups, Si's 36 were 0.20 eV (10.8%) off. As a test of the frozen core, HSE06's shifts between gas molecules were set against all-electron ΔSCF in PySCF: Si 2p was, on average over 5 shifts, 0.26 eV (12%) too large. In r²SCAN, a cell of twice the area moved six shifts in three clean stacks by up to 0.04 eV (4% of a shift of 1 eV), and a 4 × 4 mesh of k-points by up to 0.01. A shift between two layers includes this model's interface dipole. Its error can only be judged from the band offsets, which have the functional's own error too. In our DFT code's HSE06 its barrier for holes from Si₀.₅Ge₀.₅ into Si, as a mean over its interfaces, is 0.15 eV (42%) over one laboratory's measurement. Over this study's defects the size checks average 0.02, 0.03 and 0.07 eV at charges 0, ±1 and ±2 (about 9, 3 and 6% of the initial-state changes), though far-reaching forms have none. At ±3 and ±4, where few have one, the correction for the defect's images averages 0.4 eV (25%). No higher charge has one, so those are the least sure. ", "notes": ["No value is given where a run didn't converge or gave no result. That is so in HSE06 for Si168 in charge +1.", "No value is given where the hole pulls an empty level under the filled ones, and draws electrons into it, which sudden photoemission need not do. That is so in r²SCAN and PBEsol for Si168 in charge +1, and in HSE06, r²SCAN and PBEsol for Si178 in charge +1."], "conventions": "A shift is positive where the binding energy is higher, and counts from a layer's mean line in the clean stack: Si 2p from that of the Si₀.₅Ge₀.₅. A mean line is that of the layer's regular inner atoms, with their mean initial state and the mean screening of up to three of them. A shift's initial-state part is that of the core's Kohn–Sham level in the ground state, and its final-state part is the rest, which comes from how the hole is screened. Each binding energy is calculated as a difference from the same line in a gas, and put on an absolute scale by the measured Si 2p at 107.3 eV in SiH₄ (as given in Ozaki, arXiv:1607.05544, 2016). A shift uses no measured value. The valence edge of Si₀.₅Ge₀.₅ is its bulk's, at the layer's middle in the clean stack, in each functional's own bands, and a crystal's includes spin–orbit coupling. Its distance from this cell's last filled level is our DFT code's, with r²SCAN's for PBEsol. A measurement from the Fermi level is higher by that level's height over the edge. An IAO charge is an atom's charge in our DFT code's intrinsic atomic orbitals, in HSE06, without the hole. Atoms keep their numbers in the clean stack. A depth counts from the plane that divides two layers, which an interface's own atoms can lie on either side of. Interface 1 is the (001) interface of Si₀.₅Ge₀.₅ under Si. Interface 2 is the (001) interface of Si under Si₀.₅Ge₀.₅. Added atoms follow the last. A change is an atom's binding energy with the defect, less its own in the clean stack. Places in Å count from the defect's centre, with z across the layers. A size check is what a cell of twice the area, relaxed again, would add to a line's initial-state part, going by the potential at that atom in our DFT code's HSE06. The values don't include it.", "mean_lines_of_the_clean_stack": [{"line": "Si 2p", "layer": "Si₀.₅Ge₀.₅", "inner_atoms": 40, "of_which_a_hole_counts_in_the_mean": 1, "shift_eV": "the zero", "Si 2p binding energy from the valence edge of Si₀.₅Ge₀.₅, eV": {"HSE06": 99.62, "r²SCAN": 99.75, "PBEsol": 100.04}, "standard_deviation_of_their_initial_state_shifts_in_PBEsol_eV": 0.05, "slope_of_the_layer's_initial_state_shifts_along_z_in_PBEsol_eV_per_nm": 0.0, "part of the line that is screening by the other layers, in the continuum model, eV": 0.0}, {"line": "Si 2p", "layer": "Si", "inner_atoms": 80, "of_which_a_hole_counts_in_the_mean": 1, "shift_eV": {"HSE06": 0.0, "r²SCAN": 0.0, "PBEsol": 0.0}, "Si 2p binding energy from the valence edge of Si₀.₅Ge₀.₅, eV": {"HSE06": 99.62, "r²SCAN": 99.74, "PBEsol": 100.04}, "standard_deviation_of_their_initial_state_shifts_in_PBEsol_eV": 0.01, "slope_of_the_layer's_initial_state_shifts_along_z_in_PBEsol_eV_per_nm": 0.0, "part of the line that is screening by the other layers, in the continuum model, eV": 0.0}], "the_same_atoms_in_the_clean_stack": [{"atom": "Si168", "place": "6.1 Å into the Si from interface 1", "bonds_angstrom": {"Si158": 2.355, "Si175": 2.356, "Si155": 2.356, "Si178": 2.357}, "iao_charge": 0.0, "Si 2p shift, eV": {"HSE06": 0.0, "r²SCAN": -0.01, "PBEsol": 0.0}, "parts_of_PBEsol's_shift_eV": {"initial_state": -0.07, "final_state": 0.07}}, {"atom": "Si178", "place": "7.5 Å into the Si from interface 1", "bonds_angstrom": {"Si163": 2.356, "Si183": 2.356, "Si188": 2.356, "Si168": 2.357}, "iao_charge": 0.0, "Si 2p shift, eV": {"HSE06": 0.0, "r²SCAN": -0.01, "PBEsol": 0.0}, "parts_of_PBEsol's_shift_eV": {"initial_state": -0.07, "final_state": 0.07}}], "with_the_defect": [{"charge": "+1", "net_spin_moment_mu_B": 0, "Fermi levels at which our DFT code's HSE06 has it lowest of the charges that stayed at the defect, in eV over the valence edge of Si₀.₅Ge₀.₅ where that layer comes nearest, in a gap of 0.73 eV": [0.0, 0.26], "place": "6.8 Å into the Si from interface 1", "new_bonds_angstrom": {"Si168–H241": 1.59, "Si178–H241": 1.59}, "broken_bonds_angstrom": {"Si168–Si178": 3.17}, "atoms_with_a_hole": [{"atom": "Si168", "which": "bonded to the added H", "place": "5.9 Å into the Si from interface 1", "bonds_angstrom": {"H241": 1.585, "Si158": 2.335, "Si175": 2.335, "Si155": 2.336}, "iao_charge": 0.23, "size_check_eV": 0.0}, {"atom": "Si178", "which": "bonded to the added H", "place": "7.7 Å into the Si from interface 1", "bonds_angstrom": {"H241": 1.585, "Si183": 2.334, "Si163": 2.335, "Si188": 2.336}, "iao_charge": 0.23, "size_check_eV": 0.0}], "near_atoms_angstrom": {"H241": [0.0, 0.0, 0.0], "Si168": [0.4, -1.24, -0.91], "Si178": [-0.42, 1.22, 0.93], "Si163": [-0.96, 2.81, -0.69], "Si155": [2.18, -0.33, -2.1], "Si188": [1.56, 1.56, 2.12], "Si175": [0.93, -2.83, 0.72], "Si158": [-1.58, -1.58, -2.1], "Si183": [-2.21, 0.3, 2.11], "Si159": [0.91, 3.34, -2.03], "Si171": [3.34, 2.12, 0.68], "Si148": [1.5, 1.52, -3.41], "Si165": [3.95, 0.29, -0.67], "Si143": [-2.14, 0.29, -3.41], "Si185": [2.74, -2.13, 2.05], "Si153": [-2.76, 2.11, -2.04], "Si195": [2.11, -0.32, 3.43]}, "PBEsol's initial-state changes of the near atoms' lines, with no hole, eV": {"Si168 2p": 0.88, "Si178 2p": 0.88, "Si163 2p": 0.32, "Si155 2p": 0.32, "Si188 2p": 0.33, "Si175 2p": 0.32, "Si158 2p": 0.32, "Si183 2p": 0.32, "Si159 2p": 0.26, "Si171 2p": 0.26, "Si148 2p": 0.26, "Si165 2p": 0.26, "Si143 2p": 0.27, "Si185 2p": 0.27, "Si153 2p": 0.26, "Si195 2p": 0.27}}, {"charge": "−1", "net_spin_moment_mu_B": 0, "Fermi levels at which our DFT code's HSE06 has it lowest of the charges that stayed at the defect, in eV over the valence edge of Si₀.₅Ge₀.₅ where that layer comes nearest, in a gap of 0.73 eV": [0.26, 0.73], "place": "7.3 Å into the Si from interface 1", "new_bonds_angstrom": {"Si168–H241": 1.71}, "atoms_with_a_hole": [{"atom": "Si168", "which": "bonded to the added H", "place": "6.3 Å into the Si from interface 1", "bonds_angstrom": {"H241": 1.714, "Si175": 2.335, "Si178": 2.336, "Si155": 2.336, "Si158": 2.53}, "iao_charge": 0.07, "Si 2p shift, eV": {"HSE06": -0.43, "r²SCAN": -0.42, "PBEsol": -0.37}, "parts_of_PBEsol's_shift_eV": {"initial_state": -0.45, "final_state": 0.08}, "change_eV": {"HSE06": -0.43, "r²SCAN": -0.42, "PBEsol": -0.37}, "parts_of_PBEsol's_change_eV": {"initial_state": -0.38, "final_state": 0.01}, "size_check_eV": -0.01}, {"atom": "Si178", "which": "2.6 Å from the defect's centre", "place": "7.5 Å into the Si from interface 1", "bonds_angstrom": {"Si168": 2.336, "Si163": 2.342, "Si183": 2.342, "Si188": 2.346}, "iao_charge": -0.01, "Si 2p shift, eV": {"HSE06": -0.51, "r²SCAN": -0.5, "PBEsol": -0.42}, "parts_of_PBEsol's_shift_eV": {"initial_state": -0.45, "final_state": 0.03}, "change_eV": {"HSE06": -0.51, "r²SCAN": -0.49, "PBEsol": -0.41}, "parts_of_PBEsol's_change_eV": {"initial_state": -0.38, "final_state": -0.03}, "size_check_eV": -0.01}], "near_atoms_angstrom": {"H241": [0.0, 0.0, 0.0], "Si168": [-1.33, -0.44, -0.99], "Si185": [0.82, -1.75, 1.52], "Si188": [-0.39, 1.89, 1.52], "Si165": [2.04, 0.68, -1.2], "Si178": [-2.25, 1.34, 0.2], "Si155": [0.27, 0.09, -2.61], "Si175": [-0.99, -2.43, 0.2], "Si171": [1.44, 2.5, 0.16], "Si195": [0.22, 0.07, 2.88], "Si180": [2.65, -1.14, 0.16], "Si158": [-3.29, -1.1, -2.45], "Si148": [-0.38, 1.92, -3.93], "Si163": [-2.83, 3.14, -1.19], "Si145": [0.85, -1.76, -3.93], "Si187": [-2.83, -2.99, 1.54], "Si164": [-0.38, -4.21, -1.19]}, "PBEsol's initial-state changes of the near atoms' lines, with no hole, eV": {"Si168 2p": -0.38, "Si185 2p": -0.29, "Si188 2p": -0.29, "Si165 2p": -0.3, "Si178 2p": -0.38, "Si155 2p": -0.39, "Si175 2p": -0.38, "Si171 2p": -0.23, "Si195 2p": -0.23, "Si180 2p": -0.24, "Si158 2p": -0.47, "Si148 2p": -0.22, "Si163 2p": -0.22, "Si145 2p": -0.22, "Si187 2p": -0.21, "Si164 2p": -0.2}}], "agreement_of_the_functionals_on_the_changes": {"margin": 0.1, "all methods": {"on_each_atom's_sign": {"agree": 2, "disagree": 0}, "on_each_pair's_order": {"agree": 0, "disagree": 0, "too_close_to_tell": 1}}, "r²SCAN against HSE06": {"on_each_atom's_sign": {"agree": 2, "disagree": 0}, "on_each_pair's_order": {"agree": 0, "disagree": 0, "too_close_to_tell": 1}, "mean_difference": 0.015, "mean_absolute_difference_as_percent_of_the_mean_size": 3.2, "mean_absolute_difference_in_changes_between_atoms_as_percent_of_their_mean_size": null}, "PBEsol against HSE06": {"on_each_atom's_sign": {"agree": 2, "disagree": 0}, "on_each_pair's_order": {"agree": 0, "disagree": 0, "too_close_to_tell": 1}, "mean_difference": 0.08, "mean_absolute_difference_as_percent_of_the_mean_size": 17.0, "mean_absolute_difference_in_changes_between_atoms_as_percent_of_their_mean_size": null}}, "median minutes for one hole on 32 CPUs, with each functional starting from the last one's orbitals": {"PBEsol": 5.9, "r²SCAN": 9.4, "HSE06": 46.3}, "run_times": ["single points of the ground state in VASP, in PBEsol, then r²SCAN, then HSE06, 3 runs (240 to 241 atoms): 4,294 to 7,963 s each on 32 vCPUs (AMD EPYC).", "single points with a core hole in VASP, in PBEsol, then r²SCAN, then HSE06, 8 runs (240 to 241 atoms): 2,484 to 30,611 s each on 32 vCPUs (AMD EPYC, Intel Xeon)."]}